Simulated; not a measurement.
{"formula": "La6RuPt2", "space_group": "P2_1/c", "property": "Bader charges", "method": {"name": "r²SCAN, with Bader's analysis of the density", "program": "our DFT code", "known_error": "In our tests on over 100 crystals, our DFT code's and VASP's mean charges of an element differed by 0.01 e in the median, and by about 0.3 e at most, in perchlorates, where our DFT code's match a calculation with all the electrons."}, "notes": ["Sites are numbered by element in the order of the structure's list, and are given only where an element's atoms differ by 0.05 e or more.", "A Bader charge is not an oxidation state: in a salt it's usually smaller, and in an alloy it also counts how the atoms share the space.", "Our own script averages the atoms' charges, and gives any maximum of the density on a bond between two like atoms of a non-metal or metalloid to those atoms.", "Electrons between the atoms, as in an electride, count as an atom's unless the density has a maximum there.", "The values leave out spin–orbit coupling."], "structure": {"cell": {"a": 7.012, "b": 7.537, "c": 12.254, "beta": 119.65}, "sites": [["La", "4e", 0.0828, 0.0563, 0.2456], ["La", "4e", 0.2564, 0.6847, 0.0815], ["La", "4e", 0.3817, 0.1829, 0.0652], ["Ru", "2a", 0, 0, 0], ["Pt", "4e", 0.33, 0.1086, 0.7803]], "relaxed_in": "r²SCAN", "starting_structure": "a calculated one from the Alexandria database"}, "values": {"mean_charges_e": {"La": 0.98, "Ru": -1.77, "Pt": -2.06}, "charges_of_unlike_sites_e": {"La1": 0.95, "La2": 0.93, "La3": 1.06}, "mean_basin_volumes_Å3": {"La": 30.0, "Ru": 29.1, "Pt": 36.2}}, "ground_state": {"method": "r²SCAN", "program": "our DFT code", "energy_above_hull_meV_per_atom": 25, "magnetic_order": "none"}, "run_times": {"this_property": ["Our DFT code, r²SCAN single point with Bader charges (18 atoms, 168 k-points): 53 s on 16 vCPUs (AMD EPYC)."]}}